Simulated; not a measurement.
{"formula": "Y3Ir2Pd", "space_group": "Cmmm", "property": "plasma frequency and Fermi velocity", "method": {"name": "r²SCAN", "program": "The DFT code and BoltzTraP2 26.3.1", "known_error": "In our tests on 28 metals, its plasma frequencies missed the measured ones by 13% in the median and were mostly too high, most of all in the magnets Fe and FeSn, at 1.7 and 2.6 times the measured."}, "notes": ["BoltzTraP2 interpolated the bands from 312 irreducible k-points. The sums over the Fermi surface are at 300 K, without spin–orbit coupling. The plasma frequency is Drude's, unscreened. All electrons are taken to have one mean free path λ, which isn't calculated. Correlations that make electrons heavier are left out."], "values": {"plasma_frequency_eV": 5.13, "rms_fermi_velocity_1e5_m_per_s": 7.45, "resistivity_times_mean_free_path_1e-16_ohm_m2": 14.3, "lowest_plasma_frequency_eV": 3.83, "highest_plasma_frequency_eV": 5.85, "resistivity_times_mean_free_path_along_best_axis_1e-16_ohm_m2": 11.3, "resistivity_times_mean_free_path_along_worst_axis_1e-16_ohm_m2": 23.3}, "structure": {"cell": {"a": 4.926, "b": 14.773, "c": 3.357}, "sites": [["Y", "2a", 0, 0, 0], ["Y", "4i", 0, 0.3296, 0], ["Ir", "4j", 0, 0.1648, 0.5], ["Pd", "2c", 0.5, 0, 0.5]], "relaxed_in": "r²SCAN", "starting_structure": "a calculated one from the Alexandria database"}, "ground_state": {"method": "r²SCAN", "program": "dft", "energy_above_hull_meV_per_atom": 7, "magnetic_order": "none"}, "notes_on_the_results": {"notes": ["The plasma frequency is 5.85 eV along a, 5.49 along b and 3.83 along c, with a root mean square of 5.13. On their own k-mesh, these sums have 0.37 states per eV and atom at the Fermi level.", "The resistivity times λ is 11.3 × 10⁻¹⁶ Ω m² along a, 12.8 along b and 23.3 along c, with a harmonic mean of 14.3."]}, "run_times": {"this_property": ["r²SCAN single point with band energies (6 atoms, 360 k-points, bands at 112 k-points): 11 s on 4 vCPUs (AMD EPYC).", "r²SCAN single point with band energies, 2 runs (6 atoms, 360 k-points): 6 s (bands at 312 k-points) and 7 s (bands at 320 k-points) on 16 vCPUs (AMD EPYC).", "BoltzTraP2, band interpolation and Boltzmann transport, 2 runs (6 atoms, 7 bands): 10 s (112 irreducible k-points) and 10 s (312 irreducible k-points) on 4 vCPUs (Intel Xeon).", "Together these used 5.5 vCPU-minutes."]}}